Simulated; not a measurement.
{"formula": "BaNiRuO6", "space_group": "C2", "property": "magnetic ground state among collinear orders", "method": {"name": "r²SCAN+U (U = 2.4 eV on Ni)", "program": "dft", "known_error": "On oxides and halides with a U in our tests, it told rightly whether a magnet has a net moment or is an antiferromagnet in 158 of 184, missed measured ordered moments by 0.3 μB on average, and gave an order to 10 of 11 that really have none. Its competing phases and elements may have used one too. Put on one zero, their energies agreed within 0.13 meV per atom in nine of ten, but about one magnetic run in fifty ended in another state."}, "notes": ["The moments are spins alone, and a site's is that within a sphere whose radius is about 0.4 of its atom's shortest bond. That holds only a third to three quarters of a 4d or 5d ion's spin.", "A label such as O1 counts that element's sites, in the structure's order."], "caution": "Some of these results are doubtful; see the notes after them.", "values": {"magnetic_order": "antiferromagnetic", "kind_of_order_is_decided_in_this_method": true, "net_moment_μB_per_formula_unit": 0.0, "site_moments_μB": {"Ni": [0.96, -0.96], "Ru": [0.45, -0.45], "O1": [0.08, -0.08], "O2": [0.09, -0.09]}, "list_of_orders": [{"order": "the ground state's order (spins opposed in all of the Ni–Ru pairs at 2.94 Å, none at 2.98 Å and all of the Ni–Ni pairs at 5.63 Å)", "energy_meV_per_magnetic_atom": -65}, {"order": "spins opposed in all of the Ni–Ru pairs at 2.94 Å, none at 2.98 Å and none of the Ni–Ni pairs at 5.63 Å", "energy_meV_per_magnetic_atom": -62}, {"order": "spins opposed in half of the Ni–Ru pairs at 2.94 Å, none at 2.98 Å and all of the Ni–Ni pairs at 5.63 Å", "energy_meV_per_magnetic_atom": -33}, {"order": "Ni opposed to Ru (spins opposed in all of the Ni–Ru pairs at 2.94 Å, all at 2.98 Å and none of the Ni–Ni pairs at 5.63 Å)", "energy_meV_per_magnetic_atom": -23}, {"order": "parallel spins", "energy_meV_per_magnetic_atom": 0}]}, "structure": {"cell": {"a": 5.057, "b": 9.005, "c": 5.593, "beta": 91.35}, "sites": [["Ba", "2a", 0, 0, 0], ["Ni", "2b", 0, 0.3343, 0.5], ["Ru", "2b", 0, 0.6676, 0.5], ["O", "4c", 0.099, 0.5127, 0.3059], ["O", "4c", 0.201, 0.8077, 0.3139], ["O", "4c", 0.2096, 0.207, 0.3013]], "relaxed_in": "r²SCAN+U (U = 2.4 eV on Ni)", "starting_structure": "a calculated one from the Alexandria database"}, "ground_state": {"method": "r²SCAN+U", "program": "dft", "energy_above_hull_meV_per_atom": 85}, "notes_on_the_results": {"notes": ["By their coarse meshes of k-points, the list's energies can be several meV off.", "Spins are parallel out to 5.06 Å, and opposed in all of the Ni–Ni pairs at 5.16 Å and in all at 5.59 Å.", "This is the lowest state found from 13 collinear starts. The list's distances and energies, per Ni, are from rougher runs with fewer k-points, on the structure relaxed from parallel spins. With the two compared states relaxed and with the full k-points, this state lies 76 meV per Ni below parallel spins. The list leaves out further states, from −30 up. In the list, the states at −23 and 0 are metals.", "The electrons with a U may settle in several states, and this is the lowest that a search found in this cell.", "The crystal has moments on Ru, which has no U, and in our tests on such compounds the gap in r²SCAN+U was typically a third of HSE06's.", "The ground state leaves out spin–orbit coupling, which is strong on Ru, and can change or remove the moments, and with them the order and any gap."]}}